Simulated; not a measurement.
{"formula": "Mg8NiPt2", "space_group": "C2/m", "property": "orbital make-up of the electronic states", "method": {"name": "r²SCAN, with Löwdin's projections of the states", "program": "our DFT code", "known_error": "In our tests on 61 crystals, our DFT code and VASP agreed within 0.05 eV on a centre and 1 point on a share nine times in ten, but another choice of orbitals often changes a share by 10 to 60% of itself, and typically moves a centre by 0.1 eV, or by 0.3 for an early metal's d and 0.7 for a metal's p."}, "notes": ["Our DFT code projects the states on free atoms' orbitals, made orthogonal by Löwdin's method, and our own script averages over energy, so counts and shares are approximate.", "A shell's centre is the mean energy of the middle 80% of its filled states, over all its element's atoms, and its marks are the means around their 10% and 90% points. Its count includes its share of the bonds, so a formally empty shell has one too.", "Energies are from the Fermi level, and states are counted down to −12 eV. A shell may have gaps between its marks, so its centre is a mean and needn't be a level. Weight in a distant band can pull a mark far out, and the centre too.", "Densities of states are of both spins, and are converged to about 5%, except beside narrow peaks and in dips. Those at the Fermi level are averaged over about 0.1 eV, so beside a steep edge they take in its tail.", "These states are calculated without spin–orbit coupling, which would split Pt 5d."], "caution": "Some of these results are doubtful; see the notes after them.", "structure": {"cell": {"a": 15.135, "b": 4.471, "c": 6.298, "beta": 110.92}, "sites": [["Mg", "4i", 0.1033, 0, 0.4381], ["Mg", "4i", 0.1622, 0, 0.9374], ["Mg", "4i", 0.3071, 0, 0.7262], ["Mg", "4i", 0.4779, 0, 0.2216], ["Ni", "2a", 0, 0, 0], ["Pt", "4i", 0.318, 0, 0.3138]], "relaxed_in": "r²SCAN", "starting_structure": "a calculated one from the Alexandria database"}, "values": {"filled_shells": {"Ni 3d": {"electrons_per_atom": 9.2, "centre_eV": -1.48, "lower_mark_eV": -1.9, "upper_mark_eV": -0.9}, "Pt 5d": {"electrons_per_atom": 9.5, "centre_eV": -3.42, "lower_mark_eV": -4.2, "upper_mark_eV": -2.4}}, "states_at_the_fermi_level_per_eV_per_atom": 0.36, "mean_states_per_eV_per_atom_in_ranges_from_the_fermi_level": {"−1.5 to 0 eV": 0.58, "−0.3 to 0 eV": 0.38, "0 to 0.3 eV": 0.37, "0 to 1.5 eV": 0.32}, "shares_at_the_fermi_level_percent": {"Ni 3d": 12, "Pt 5d": 6, "the rest": 82}, "states_at_the_fermi_level_per_eV_per_atom_of_its_element": {"Ni 3d": 0.47, "Pt 5d": 0.13}}, "ground_state": {"method": "r²SCAN", "program": "our DFT code", "energy_above_hull_meV_per_atom": 59, "magnetic_order": "none"}, "notes_on_the_results": {"notes": ["Within 1.5 eV of the Fermi level the density of states, per eV and atom and averaged over about 0.1 eV, is highest (1.51) at the lower end of that range. Within 1.5 eV of the Fermi level it is lowest (0.29) at +1.15 eV.", "The rest of the states lies in shells that aren't named, such as most elements' outer s, or in no orbital, as between the atoms. At the Fermi level it is so large that the named shells are a poor description. Most metals' empty p shells aren't projected on, so their neighbours' counts and shares take in part of that weight."]}, "run_times": {"this_property": ["Our DFT code, r²SCAN single point with density of states (11 atoms, 384 k-points, 2,816-point k-mesh for the density of states): 56 s on 16 vCPUs (AMD EPYC)."]}}